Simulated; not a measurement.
{"pair": "P–In", "atomic_numbers": [15, 49], "series": ["Short-range repulsion between P and another atom", "Short-range repulsion between In and another atom"], "about": "The energy of two neutral atoms as they're pushed together, over that of the separate atoms in the same method. It sets how an ion scatters and slows in plasma etching, sputtering and implantation. Each value is that of the lowest electronic state found with the nuclei at rest. A real collision can be too fast to stay in that state, and can eject electrons, and in a solid the neighbours change the last few eV.", "method": "All-electron calculations in PySCF, spin-unrestricted, with scalar relativity (spin-free X2C), Gaussian nuclei, density fitting and no spin–orbit coupling. The basis is Dyall's uncontracted all-electron triple-zeta one, to which we added even-tempered diffuse functions, and d and f functions in its gaps. It has no counterpoise correction. Of the functionals, r²SCAN is the main one, and only ωB97M-V has a term for dispersion.", "search": "At each distance r²SCAN searched the spins and the numbers of filled σ, π, δ and φ orbitals, in the like double-zeta basis, with real orbitals and the symmetry C2v. It moved one electron at a time, tried the neighbouring distances' configurations and orbitals, and tried opposite spins on the two atoms. The other methods ranked up to twelve of its configurations within 2 eV of its lowest, in that basis. Its own lowest few and each of theirs were then run in the triple-zeta basis, where each method gives its lowest. They all start from r²SCAN's orbitals, so they can miss a state that it puts higher or lacks, as where Hartree–Fock would part the two spins further, or slide into another of the same symmetry. No solution's stability was tested, so one may be a saddle point, and too high. For each free atom, up to eight within 2 eV were run in every method. A d-block atom was also run from every high-spin filling of its s and d orbitals, and of their hybrids. Under about 100 eV, Hartree–Fock then made a like search of its own for the pair, and gives the lower of its two results. MP2 and CCSD(T) weren't run on that search's states.", "correlated_methods": "CCSD(T) is unrestricted MP2 in the triple-zeta basis, plus the difference between CCSD(T) and MP2 in the double-zeta one, without its highest empty orbitals. For the pair it's the lowest over the configurations that are lowest in r²SCAN, ωB97M-V or MP2. A run with an amplitude over 0.6 has broken down, and isn't counted, for the pair or for an atom. CCSD(T) also needs the same Hartree–Fock determinant in both bases. So under 100 eV it isn't given where a jump in the difference between their MP2 correlation energies suggests otherwise, as at about 0.2% of points. MP2 and CCSD(T) correlate the outer 34 of the 64 electrons, and are given only at distances where a gap still lies between those and the rest. In MP2 tests of four heavy pairs that freeze shallow shells, that raised the repulsion by up to 4% at 20 to 110 eV, and by up to 16% at a few eV.", "formulas": "ZBL, Kr–C and Molière aren't calculations of this pair. They're the general screened Coulomb formulas that simulators of sputtering and implantation use, with the last two on Firsov's screening length, as in SDTrimSP's manual (Mutzke et al., report IPP 2019-02).", "numerical_checks": "A sample of 89 pairs was searched again, about twice as widely. Atoms with open d shells are the hardest to search, and there is one such atom in 39 of those pairs, and two in 14. Of the sample's 1845 distances, the second search was over 0.05 eV lower at 5 (at worst by 0.08 eV, for Mg–La at 2.2 Å, or 4% of its energy of 2.11 eV), and the first at 4 (at worst by 0.12 eV, for Br–Zr at 2 Å, or 7.1% of its energy of -1.67 eV). At 24 test geometries of 12 pairs, a much finer grid, exact integrals on the same density, and dropping fewer nearly dependent functions each moved r²SCAN's repulsion by at most 0.004 eV, and at most 0.7%.", "lab_check": "This sort of pair hasn't been checked against measurements, which we have only for pairs of noble gases. Pairs of noble gases missed our check against 26 curves of 14 pairs, which were fitted to the scattering of fast beams between 1954 and 1974, and mostly come from one review (Leonas, Sov. Phys. Usp. 15, 266 (1973)). At the middles of those curves, from 0.4 to 78 eV, r²SCAN's closest approach is off by a mean 5.4% (the mark was 5%, the signed mean is +3.7% and the worst 13%), CCSD(T)'s by 5.4% and the ZBL formula's by 9.7%. In its changes between pairs, of a mean 0.61 Å, r²SCAN is off by 21% (the mark was a third), with the right sign in 219 of the 222 over 0.1 Å.", "free_atoms_in_r²SCAN": {"P": {"spin": 3, "highest_filled_level_eV": -6.68}, "In": {"spin": 1, "highest_filled_level_eV": -3.06}}, "energies_eV": [{"distance_Å": 0.25, "r²SCAN": 7877.5, "LDA": 7857.4, "PBE0": 7874.0, "ωB97M-V": 7878.0, "Hartree–Fock": 7891.2, "MP2": 7881.8, "CCSD(T)": 7883.1, "ZBL": 7918.6, "Kr–C": 7781.4, "Molière": 7758.9}, {"distance_Å": 0.3, "r²SCAN": 5248.4, "LDA": 5231.2, "PBE0": 5245.7, "ωB97M-V": 5249.3, "Hartree–Fock": 5261.0, "MP2": 5252.3, "CCSD(T)": 5253.7, "ZBL": 5154.3, "Kr–C": 5099.8, "Molière": 5256.5}, {"distance_Å": 0.35, "r²SCAN": 3641.4, "LDA": 3627.0, "PBE0": 3639.3, "ωB97M-V": 3642.2, "Hartree–Fock": 3652.8, "MP2": 3644.8, "CCSD(T)": 3645.9, "ZBL": 3500.4, "Kr–C": 3479.9, "Molière": 3727.4}, {"distance_Å": 0.4, "r²SCAN": 2557.1, "LDA": 2545.4, "PBE0": 2555.4, "ωB97M-V": 2557.6, "Hartree–Fock": 2565.8, "MP2": 2558.7, "CCSD(T)": 2559.6, "ZBL": 2457.4, "Kr–C": 2448.6, "Molière": 2729.8}, {"distance_Å": 0.45, "r²SCAN": 1841.0, "LDA": 1830.7, "PBE0": 1839.6, "ωB97M-V": 1841.3, "Hartree–Fock": 1848.3, "MP2": 1840.8, "CCSD(T)": 1842.3, "ZBL": 1771.9, "Kr–C": 1765.8, "Molière": 2046.4}, {"distance_Å": 0.5, "r²SCAN": 1360.3, "LDA": 1351.0, "PBE0": 1359.2, "ωB97M-V": 1360.6, "Hartree–Fock": 1367.7, "MP2": 1360.1, "CCSD(T)": 1361.5, "ZBL": 1305.9, "Kr–C": 1299.7, "Molière": 1560.9}, {"distance_Å": 0.6, "r²SCAN": 795.5, "LDA": 787.8, "PBE0": 794.7, "ωB97M-V": 795.9, "Hartree–Fock": 802.2, "MP2": 796.0, "CCSD(T)": 796.8, "ZBL": 746.9, "Kr–C": 739.6, "Molière": 941.9}, {"distance_Å": 0.7, "r²SCAN": 487.2, "LDA": 481.3, "PBE0": 486.8, "ωB97M-V": 487.6, "Hartree–Fock": 493.7, "MP2": 487.1, "CCSD(T)": 488.2, "ZBL": 450.1, "Kr–C": 443.1, "Molière": 587.7}, {"distance_Å": 0.8, "r²SCAN": 293.1, "LDA": 288.7, "PBE0": 292.9, "ωB97M-V": 293.4, "Hartree–Fock": 297.9, "MP2": 292.7, "CCSD(T)": 293.6, "ZBL": 281.9, "Kr–C": 276.0, "Molière": 375.0}, {"distance_Å": 0.9, "r²SCAN": 178.2, "LDA": 174.8, "PBE0": 178.2, "ωB97M-V": 178.5, "Hartree–Fock": 182.1, "MP2": 177.6, "CCSD(T)": 178.4, "ZBL": 181.9, "Kr–C": 177.1, "Molière": 243.3}, {"distance_Å": 1.0, "r²SCAN": 111.4, "LDA": 108.6, "PBE0": 111.4, "ωB97M-V": 111.6, "Hartree–Fock": 114.8, "MP2": 110.7, "CCSD(T)": 111.5, "ZBL": 120.3, "Kr–C": 116.2, "Molière": 159.9}, {"distance_Å": 1.1, "r²SCAN": 71.52, "LDA": 69.14, "PBE0": 71.68, "ωB97M-V": 71.71, "Hartree–Fock": 74.88, "MP2": 70.85, "CCSD(T)": 71.62, "ZBL": 81.19, "Kr–C": 77.61, "Molière": 106.2}, {"distance_Å": 1.2, "r²SCAN": 46.79, "LDA": 44.68, "PBE0": 46.97, "ωB97M-V": 46.95, "Hartree–Fock": 50.13, "MP2": 46.15, "CCSD(T)": 46.93, "ZBL": 55.81, "Kr–C": 52.53, "Molière": 71.07}, {"distance_Å": 1.3, "r²SCAN": 30.77, "LDA": 28.84, "PBE0": 30.95, "ωB97M-V": 30.9, "Hartree–Fock": 34.11, "MP2": 30.19, "CCSD(T)": 30.95, "ZBL": 39.0, "Kr–C": 35.94, "Molière": 47.91}, {"distance_Å": 1.4, "r²SCAN": 20.04, "LDA": 18.26, "PBE0": 20.22, "ωB97M-V": 20.16, "Hartree–Fock": 23.38, "MP2": 19.52, "CCSD(T)": 20.26, "ZBL": 27.66, "Kr–C": 24.8, "Molière": 32.49}, {"distance_Å": 1.5, "r²SCAN": 12.72, "LDA": 11.07, "PBE0": 12.9, "ωB97M-V": 12.85, "Hartree–Fock": 15.99, "MP2": 12.26, "CCSD(T)": 12.96, "ZBL": 19.89, "Kr–C": 17.23, "Molière": 22.15}, {"distance_Å": 1.6, "r²SCAN": 7.719, "LDA": 6.188, "PBE0": 7.881, "ωB97M-V": 7.852, "Hartree–Fock": 10.87, "MP2": 7.306, "CCSD(T)": 7.949, "ZBL": 14.49, "Kr–C": 12.04, "Molière": 15.16}, {"distance_Å": 1.8, "r²SCAN": 2.09, "LDA": 0.763, "PBE0": 2.232, "ωB97M-V": 2.236, "Hartree–Fock": 4.762, "MP2": 1.781, "CCSD(T)": 2.283, "ZBL": 7.95, "Kr–C": 5.957, "Molière": 7.189}, {"distance_Å": 2.0, "r²SCAN": -0.403, "LDA": -1.368, "PBE0": -0.276, "ωB97M-V": -0.23, "Hartree–Fock": 1.54, "MP2": -0.396, "CCSD(T)": -0.044, "ZBL": 4.536, "Kr–C": 2.99, "Molière": 3.451}, {"distance_Å": 2.2, "r²SCAN": -1.573, "LDA": -2.286, "PBE0": -1.463, "ωB97M-V": -1.402, "Hartree–Fock": 0.206, "MP2": -1.189, "CCSD(T)": -1.15, "ZBL": 2.672, "Kr–C": 1.517, "Molière": 1.673}], "closest_approach": {"about": "The turning point of a head-on collision with that energy in the centre-of-mass frame, by interpolating each method's energies.", "values": [{"energy_eV": 1, "distance_Å": {"r²SCAN": 1.869, "LDA": 1.786, "PBE0": 1.879, "ωB97M-V": 1.881, "Hartree–Fock": 2.054, "MP2": 1.852, "CCSD(T)": 1.89, "ZBL": 2.598, "Kr–C": 2.324, "Molière": 2.344}, "formulas'_errors_in_%_of_r²SCAN's_distance": {"ZBL": 39.0, "Kr–C": 24.3, "Molière": 25.4}, "of_the_methods_but_Hartree–Fock": {"spread_in_%_of_r²SCAN's_distance": 5.6, "against_ZBL": "all stop the atoms closer together"}}, {"energy_eV": 3, "distance_Å": {"r²SCAN": 1.754, "LDA": 1.695, "PBE0": 1.761, "ωB97M-V": 1.761, "Hartree–Fock": 1.892, "MP2": 1.737, "CCSD(T)": 1.762, "ZBL": 2.155, "Kr–C": 1.999, "Molière": 2.038}, "formulas'_errors_in_%_of_r²SCAN's_distance": {"ZBL": 22.9, "Kr–C": 14.0, "Molière": 16.2}, "of_the_methods_but_Hartree–Fock": {"spread_in_%_of_r²SCAN's_distance": 3.8, "against_ZBL": "all stop the atoms closer together"}}, {"energy_eV": 10, "distance_Å": {"r²SCAN": 1.55, "LDA": 1.519, "PBE0": 1.553, "ωB97M-V": 1.552, "Hartree–Fock": 1.621, "MP2": 1.541, "CCSD(T)": 1.554, "ZBL": 1.722, "Kr–C": 1.652, "Molière": 1.711}, "formulas'_errors_in_%_of_r²SCAN's_distance": {"ZBL": 11.1, "Kr–C": 6.6, "Molière": 10.4}, "of_the_methods_but_Hartree–Fock": {"spread_in_%_of_r²SCAN's_distance": 2.3, "against_ZBL": "all stop the atoms closer together"}}, {"energy_eV": 30, "distance_Å": {"r²SCAN": 1.306, "LDA": 1.291, "PBE0": 1.307, "ωB97M-V": 1.307, "Hartree–Fock": 1.334, "MP2": 1.301, "CCSD(T)": 1.307, "ZBL": 1.376, "Kr–C": 1.348, "Molière": 1.421}, "formulas'_errors_in_%_of_r²SCAN's_distance": {"ZBL": 5.4, "Kr–C": 3.2, "Molière": 8.8}, "of_the_methods_but_Hartree–Fock": {"spread_in_%_of_r²SCAN's_distance": 1.3, "against_ZBL": "all stop the atoms closer together"}}, {"energy_eV": 100, "distance_Å": {"r²SCAN": 1.024, "LDA": 1.018, "PBE0": 1.024, "ωB97M-V": 1.024, "Hartree–Fock": 1.032, "MP2": 1.022, "CCSD(T)": 1.024, "ZBL": 1.046, "Kr–C": 1.037, "Molière": 1.115}, "formulas'_errors_in_%_of_r²SCAN's_distance": {"ZBL": 2.2, "Kr–C": 1.3, "Molière": 8.9}, "of_the_methods_but_Hartree–Fock": {"spread_in_%_of_r²SCAN's_distance": 0.6, "against_ZBL": "all stop the atoms closer together"}}, {"energy_eV": 300, "distance_Å": {"r²SCAN": 0.795, "LDA": 0.792, "PBE0": 0.795, "ωB97M-V": 0.796, "Hartree–Fock": 0.799, "MP2": 0.795, "CCSD(T)": 0.796, "ZBL": 0.786, "Kr–C": 0.782, "Molière": 0.851}, "formulas'_errors_in_%_of_r²SCAN's_distance": {"ZBL": -1.1, "Kr–C": -1.7, "Molière": 7.0}, "of_the_methods_but_Hartree–Fock": {"spread_in_%_of_r²SCAN's_distance": 0.4, "against_ZBL": "all stop the atoms farther apart"}}, {"energy_eV": 1000, "distance_Å": {"r²SCAN": 0.556, "LDA": 0.554, "PBE0": 0.556, "ωB97M-V": 0.556, "Hartree–Fock": 0.557, "MP2": 0.556, "CCSD(T)": 0.556, "ZBL": 0.546, "Kr–C": 0.545, "Molière": 0.588}, "formulas'_errors_in_%_of_r²SCAN's_distance": {"ZBL": -1.7, "Kr–C": -1.9, "Molière": 5.7}, "of_the_methods_but_Hartree–Fock": {"spread_in_%_of_r²SCAN's_distance": 0.3, "against_ZBL": "all stop the atoms farther apart"}}, {"energy_eV": 3000, "distance_Å": {"r²SCAN": 0.3771, "LDA": 0.3765, "PBE0": 0.377, "ωB97M-V": 0.3771, "Hartree–Fock": 0.3775, "MP2": 0.3772, "CCSD(T)": 0.3772, "ZBL": 0.3713, "Kr–C": 0.3706, "Molière": 0.3844}, "formulas'_errors_in_%_of_r²SCAN's_distance": {"ZBL": -1.5, "Kr–C": -1.7, "Molière": 1.9}, "of_the_methods_but_Hartree–Fock": {"spread_in_%_of_r²SCAN's_distance": 0.2, "against_ZBL": "all stop the atoms farther apart"}}]}, "momentum_transfer_cross_section": {"about": "The classical scattering integral of 1 − cos θ over the impact area, at that energy in the centre-of-mass frame, by our own quadrature. A calculated curve counts only where it's positive, so the pair's attraction is left out. The nuclear stopping is the energy that the moving atom loses to one at rest, integrated over the impact area, and so is that area times half its loss in a head-on collision. It's for the elements' mean masses, and leaves out electronic stopping.", "values": [{"energy_eV": 100, "area_Å²": {"r²SCAN": 3.87, "LDA": 3.82, "PBE0": 3.87, "ωB97M-V": 3.87, "Hartree–Fock": 3.94, "MP2": 3.85, "CCSD(T)": 3.87, "ZBL": 4.07, "Kr–C": 3.99, "Molière": 4.54}, "formulas'_errors_in_%_of_r²SCAN's_area": {"ZBL": 5.3, "Kr–C": 3.1, "Molière": 17.5}, "nuclear_stopping": {"P on In": {"energy_in_the_laboratory_eV": 127, "eV_Å²": {"r²SCAN": 164.0, "ZBL": 173.0}}, "In on P": {"energy_in_the_laboratory_eV": 471, "eV_Å²": {"r²SCAN": 609.0, "ZBL": 641.0}}}}, {"energy_eV": 300, "area_Å²": {"r²SCAN": 2.37, "LDA": 2.35, "PBE0": 2.37, "ωB97M-V": 2.37, "Hartree–Fock": 2.39, "MP2": 2.37, "CCSD(T)": 2.37, "ZBL": 2.37, "Kr–C": 2.34, "Molière": 2.76}, "formulas'_errors_in_%_of_r²SCAN's_area": {"ZBL": 0.0, "Kr–C": -1.1, "Molière": 16.4}, "nuclear_stopping": {"P on In": {"energy_in_the_laboratory_eV": 381, "eV_Å²": {"r²SCAN": 302.0, "ZBL": 302.0}}, "In on P": {"energy_in_the_laboratory_eV": 1412, "eV_Å²": {"r²SCAN": 1120.0, "ZBL": 1120.0}}}}, {"energy_eV": 1000, "area_Å²": {"r²SCAN": 1.25, "LDA": 1.24, "PBE0": 1.25, "ωB97M-V": 1.25, "Hartree–Fock": 1.26, "MP2": 1.25, "CCSD(T)": 1.25, "ZBL": 1.2, "Kr–C": 1.19, "Molière": 1.4}, "formulas'_errors_in_%_of_r²SCAN's_area": {"ZBL": -4.4, "Kr–C": -5.0, "Molière": 12.2}, "nuclear_stopping": {"P on In": {"energy_in_the_laboratory_eV": 1270, "eV_Å²": {"r²SCAN": 532.0, "ZBL": 508.0}}, "In on P": {"energy_in_the_laboratory_eV": 4707, "eV_Å²": {"r²SCAN": 1970.0, "ZBL": 1880.0}}}}, {"energy_eV": 3000, "area_Å²": {"r²SCAN": 0.6, "LDA": 0.598, "PBE0": 0.6, "ωB97M-V": 0.6, "Hartree–Fock": 0.602, "MP2": 0.6, "CCSD(T)": 0.6, "ZBL": 0.58, "Kr–C": 0.579, "Molière": 0.65}, "formulas'_errors_in_%_of_r²SCAN's_area": {"ZBL": -3.3, "Kr–C": -3.5, "Molière": 8.4}, "nuclear_stopping": {"P on In": {"energy_in_the_laboratory_eV": 3809, "eV_Å²": {"r²SCAN": 765.0, "ZBL": 740.0}}, "In on P": {"energy_in_the_laboratory_eV": 14121, "eV_Å²": {"r²SCAN": 2840.0, "ZBL": 2740.0}}}}]}, "electronic_states": {"about": "In r²SCAN. The screening is the energy as a share of the bare nuclei's repulsion. The spin is the excess of electrons with one spin over those with the other, or 2S. Where S² is well over S(S + 1), the determinant mixes several spin states, and its spin needn't be the true ground state's. Other methods' spins are given where their lowest configuration's differs. A dipole is positive if the second atom's end is. The next configuration's energy is over the lowest's, and is given only where one that was run lies within 1 eV. It has to differ in its numbers of σ, π, δ or φ electrons, or of doubly filled orbitals.", "values": [{"distance_Å": 0.25, "screening": 0.186, "electrons": "24 σ, 28 π, 12 δ", "spin": 0, "S²": 0.0, "highest_filled_level_eV": -7.6, "dipole_D": -1.75, "starts_tried": 10}, {"distance_Å": 0.3, "screening": 0.149, "electrons": "26 σ, 28 π, 10 δ", "spin": 2, "S²": 2.01, "highest_filled_level_eV": -7.47, "dipole_D": -1.13, "next_configuration_eV": 0.81, "starts_tried": 15}, {"distance_Å": 0.35, "screening": 0.12, "electrons": "26 σ, 28 π, 10 δ", "spin": 2, "S²": 2.01, "highest_filled_level_eV": -5.07, "dipole_D": -1.67, "starts_tried": 17}, {"distance_Å": 0.4, "screening": 0.0966, "electrons": "26 σ, 28 π, 10 δ", "spin": 2, "S²": 2.02, "highest_filled_level_eV": -1.83, "dipole_D": -1.64, "next_configuration_eV": 0.8, "starts_tried": 20}, {"distance_Å": 0.45, "screening": 0.0783, "electrons": "28 σ, 28 π, 8 δ", "spin": 0, "S²": 0.0, "highest_filled_level_eV": -1.43, "dipole_D": -0.39, "spin_in_other_methods": {"Hartree–Fock": 2}, "next_configuration_eV": 0.87, "starts_tried": 14}, {"distance_Å": 0.5, "screening": 0.0643, "electrons": "28 σ, 28 π, 8 δ", "spin": 0, "S²": 0.0, "highest_filled_level_eV": -1.78, "dipole_D": 0.67, "spin_in_other_methods": {"Hartree–Fock": 2}, "next_configuration_eV": 0.96, "starts_tried": 10}, {"distance_Å": 0.6, "screening": 0.0451, "electrons": "28 σ, 28 π, 8 δ", "spin": 0, "S²": 0.29, "highest_filled_level_eV": -2.49, "dipole_D": 2.04, "spin_in_other_methods": {"Hartree–Fock": 2}, "next_configuration_eV": 0.64, "starts_tried": 8}, {"distance_Å": 0.7, "screening": 0.0322, "electrons": "28 σ, 28 π, 8 δ", "spin": 0, "S²": 0.0, "highest_filled_level_eV": -4.75, "dipole_D": -2.01, "starts_tried": 7}, {"distance_Å": 0.8, "screening": 0.0222, "electrons": "28 σ, 28 π, 8 δ", "spin": 0, "S²": 0.0, "highest_filled_level_eV": -6.94, "dipole_D": -0.27, "starts_tried": 5}, {"distance_Å": 0.9, "screening": 0.0152, "electrons": "28 σ, 28 π, 8 δ", "spin": 0, "S²": 0.0, "highest_filled_level_eV": -7.46, "dipole_D": 0.27, "starts_tried": 5}, {"distance_Å": 1.0, "screening": 0.0105, "electrons": "28 σ, 28 π, 8 δ", "spin": 0, "S²": 0.0, "highest_filled_level_eV": -7.32, "dipole_D": 0.55, "starts_tried": 5}, {"distance_Å": 1.1, "screening": 0.00743, "electrons": "28 σ, 28 π, 8 δ", "spin": 0, "S²": 0.0, "highest_filled_level_eV": -7.07, "dipole_D": 0.78, "starts_tried": 5}, {"distance_Å": 1.2, "screening": 0.0053, "electrons": "28 σ, 28 π, 8 δ", "spin": 0, "S²": 0.0, "highest_filled_level_eV": -6.87, "dipole_D": 1.05, "starts_tried": 5}, {"distance_Å": 1.3, "screening": 0.00378, "electrons": "28 σ, 28 π, 8 δ", "spin": 0, "S²": 0.0, "highest_filled_level_eV": -6.68, "dipole_D": 1.36, "starts_tried": 6}, {"distance_Å": 1.4, "screening": 0.00265, "electrons": "28 σ, 28 π, 8 δ", "spin": 0, "S²": 0.0, "highest_filled_level_eV": -6.5, "dipole_D": 1.72, "starts_tried": 7}, {"distance_Å": 1.5, "screening": 0.0018, "electrons": "28 σ, 28 π, 8 δ", "spin": 0, "S²": 0.0, "highest_filled_level_eV": -6.31, "dipole_D": 2.09, "starts_tried": 7}, {"distance_Å": 1.6, "screening": 0.00117, "electrons": "28 σ, 28 π, 8 δ", "spin": 0, "S²": 0.0, "highest_filled_level_eV": -6.12, "dipole_D": 2.46, "starts_tried": 7}, {"distance_Å": 1.8, "screening": 0.000355, "electrons": "28 σ, 28 π, 8 δ", "spin": 0, "S²": 0.0, "highest_filled_level_eV": -5.75, "dipole_D": 3.1, "spin_in_other_methods": {"Hartree–Fock": 2}, "next_configuration_eV": 0.51, "starts_tried": 9}, {"distance_Å": 2.0, "screening": -7.61e-05, "electrons": "29 σ, 27 π, 8 δ", "spin": 2, "S²": 2.01, "highest_filled_level_eV": -5.48, "dipole_D": 1.82, "spin_in_other_methods": {"LDA": 0, "MP2": 0, "CCSD(T)": 0}, "next_configuration_eV": 0.22, "starts_tried": 15}, {"distance_Å": 2.2, "screening": -0.000327, "electrons": "29 σ, 27 π, 8 δ", "spin": 2, "S²": 2.01, "highest_filled_level_eV": -5.13, "dipole_D": 2.29, "next_configuration_eV": 0.6, "starts_tried": 17}]}, "convergence_with_the_basis": [{"distance_Å": 0.4, "r²SCAN_eV": {"double_zeta": 2578.9, "triple_zeta": 2557.1, "quadruple_zeta": 2553.5}, "triple_over_quadruple_in_%": 0.1}, {"distance_Å": 0.8, "r²SCAN_eV": {"double_zeta": 296.5, "triple_zeta": 293.1, "quadruple_zeta": 292.7}, "triple_over_quadruple_in_%": 0.2}, {"distance_Å": 1.3, "r²SCAN_eV": {"double_zeta": 31.48, "triple_zeta": 30.77, "quadruple_zeta": 30.66}, "triple_over_quadruple_in_%": 0.4}, {"distance_Å": 1.8, "r²SCAN_eV": {"double_zeta": 2.225, "triple_zeta": 2.09, "quadruple_zeta": 2.058}, "triple_over_quadruple_in_%": 1.5}], "against_VASP": {"about": "How close VASP's PAW files can come. These are other runs than those above: r²SCAN without spin and with Fermi smearing of 0.3 eV, for the pair and its atoms, so that both codes treat spin and occupations alike. The values are free energies. VASP had its PBE-made files, a cubic box of 11 Å and the stated cutoff. Its error is against PySCF with all electrons, and includes those of its frozen cores, its overlapping spheres, its cutoff and its box, and that of PySCF's basis. The box's reached 3.5% in tests with Cs, at 3 eV. VASP's error is given as a percentage only where the all-electron repulsion is over 3 eV. A null is a run that didn't converge or finish, as VASP's may not where its spheres overlap far.", "values": [{"distance_Å": 0.9, "all_electrons_eV": 177.3, "VASP_eV": {"P and In at 400 eV": 105.2, "P and In_d at 400 eV": 126.5, "P_h and In_sv_GW at 900 eV": 129.3}, "error_in_%": {"P and In at 400 eV": -40.7, "P and In_d at 400 eV": -28.7, "P_h and In_sv_GW at 900 eV": -27.1}}, {"distance_Å": 1.0, "all_electrons_eV": 110.5, "VASP_eV": {"P and In at 400 eV": 79.5, "P and In_d at 400 eV": 88.64, "P_h and In_sv_GW at 900 eV": 92.47}, "error_in_%": {"P and In at 400 eV": -28.0, "P and In_d at 400 eV": -19.7, "P_h and In_sv_GW at 900 eV": -16.3}}, {"distance_Å": 1.1, "all_electrons_eV": 70.61, "VASP_eV": {"P and In at 400 eV": 59.29, "P and In_d at 400 eV": 62.54, "P_h and In_sv_GW at 900 eV": 65.27}, "error_in_%": {"P and In at 400 eV": -16.0, "P and In_d at 400 eV": -11.4, "P_h and In_sv_GW at 900 eV": -7.6}}, {"distance_Å": 1.2, "all_electrons_eV": 45.88, "VASP_eV": {"P and In at 400 eV": 43.4, "P and In_d at 400 eV": 43.84, "P_h and In_sv_GW at 900 eV": 44.74}, "error_in_%": {"P and In at 400 eV": -5.4, "P and In_d at 400 eV": -4.5, "P_h and In_sv_GW at 900 eV": -2.5}}, {"distance_Å": 1.3, "all_electrons_eV": 29.86, "VASP_eV": {"P and In at 400 eV": 30.87, "P and In_d at 400 eV": 29.88, "P_h and In_sv_GW at 900 eV": 29.7}, "error_in_%": {"P and In at 400 eV": 3.4, "P and In_d at 400 eV": 0.0, "P_h and In_sv_GW at 900 eV": -0.5}}, {"distance_Å": 1.4, "all_electrons_eV": 19.13, "VASP_eV": {"P and In at 400 eV": 21.06, "P and In_d at 400 eV": 19.45, "P_h and In_sv_GW at 900 eV": 19.08}, "error_in_%": {"P and In at 400 eV": 10.1, "P and In_d at 400 eV": 1.7, "P_h and In_sv_GW at 900 eV": -0.3}}, {"distance_Å": 1.5, "all_electrons_eV": 11.8, "VASP_eV": {"P and In at 400 eV": 13.57, "P and In_d at 400 eV": 11.94, "P_h and In_sv_GW at 900 eV": 11.73}, "error_in_%": {"P and In at 400 eV": 15.0, "P and In_d at 400 eV": 1.1, "P_h and In_sv_GW at 900 eV": -0.6}}, {"distance_Å": 1.6, "all_electrons_eV": 6.766, "VASP_eV": {"P and In at 400 eV": 8.081, "P and In_d at 400 eV": 6.736, "P_h and In_sv_GW at 900 eV": 6.696}, "error_in_%": {"P and In at 400 eV": 19.4, "P and In_d at 400 eV": -0.4, "P_h and In_sv_GW at 900 eV": -1.0}}, {"distance_Å": 1.8, "all_electrons_eV": 0.98, "VASP_eV": {"P and In at 400 eV": 1.577, "P and In_d at 400 eV": 0.882, "P_h and In_sv_GW at 900 eV": 0.932}}, {"distance_Å": 2.0, "all_electrons_eV": -1.607, "VASP_eV": {"P and In at 400 eV": -1.331, "P and In_d at 400 eV": -1.659, "P_h and In_sv_GW at 900 eV": -1.636}}, {"distance_Å": 2.2, "all_electrons_eV": -2.631, "VASP_eV": {"P and In at 400 eV": -2.503, "P and In_d at 400 eV": -2.653, "P_h and In_sv_GW at 900 eV": -2.649}}]}, "run_times": ["a free atom's levels in PySCF, in r²SCAN and then Hartree–Fock, to choose its frozen core, 2 runs (1 atoms): 3 s each on 16 vCPUs (AMD EPYC).", "all-electron runs of a free atom in PySCF: a search of its configurations in r²SCAN, and then LDA, PBE0, ωB97M-V, Hartree–Fock, MP2 and CCSD(T), 2 runs (1 atoms): 10 to 30 s each on 16 vCPUs (AMD EPYC, Intel Xeon).", "all-electron runs of the pair at each distance in PySCF: a search of its configurations in r²SCAN, and then LDA, PBE0, ωB97M-V, Hartree–Fock, MP2 and CCSD(T) (2 atoms): 2,180 s on 32 vCPUs (AMD EPYC).", "a search of the pair's configurations, in all-electron Hartree–Fock in PySCF (2 atoms): 448 s on 16 vCPUs (AMD EPYC).", "all-electron r²SCAN single points without spin in PySCF, of the pair and its atoms (2 atoms): 105 s on 16 vCPUs (AMD EPYC)."]}